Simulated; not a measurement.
{"molecule": "HfMe(OMe)", "what": "How methoxo(methyl)hafnium ionises, takes up an electron and breaks into ions, in the gas", "formula": "C2H6HfO", "ligands": {"Me": "methyl", "OMe": "methoxo"}, "about": "Each species is calculated as one molecule in vacuum, in its lowest form found. Molecules are chosen to fill series, and some have never been made.", "series": ["The ions of MMe(OMe), in the gas", "The ions of Hf(OMe)X, in the gas", "The ions of HfMeX, in the gas", "The ions of Hf(MeCp)ₙMe(OMe), in the gas", "The ions of HfMe₂₋ₙ(OMe)ₙ, in the gas", "Ions by the loss of Me from MMe(OMe), in the gas", "Ions by the loss of X from Hf(OMe)X, in the gas", "Ions by the loss of Me from HfMeX, in the gas", "Ions by the loss of Me from Hf(MeCp)ₙMe(OMe), in the gas", "Ions by the loss of OMe from MMe(OMe), in the gas", "Ions by the loss of OMe from Hf(OMe)X, in the gas", "Ions by the loss of X from HfMeX, in the gas", "Ions by the loss of OMe from Hf(MeCp)ₙMe(OMe), in the gas"], "method": {"program": "PySCF 2.15.1, with density fitting. Our own code converges most of its orbitals, by direct minimisation, moves the atoms, and does some of its sums in a faster order.", "structures": "Relaxed in ωB97X-D3(BJ) and def2-TZVP (def2-SVP on C and H past 12 atoms), with core potentials beyond Kr, and with diffuse s and p functions for an anion. Differences of its forces gave the harmonic vibrations. Hirshfeld's charges and spins rest on spherical, spin-restricted Hartree–Fock atoms in their ground configurations, with fractional fillings.", "search": "A neutral's shapes, conformers and spins were searched with the learned potential OrbMol-v2, and then with DFT. Each ion was relaxed in its likely spins, first in def2-SVP, from the neutral's structure, from forms that the potential proposed and, with up to 8 atoms, from stretched and bent ones. It's the lowest form that any start reached, even if its bonds changed. Other isomers weren't searched for, and may lie lower.", "energies": "Differences of single points on those structures, with all electrons and scalar relativity (X2C), in x2c-TZVPPall with diffuse s, p and d functions (on H, x2c-TZVPall with a diffuse s). Each electronic state is the lowest found in ωB97X-D3(BJ), and the other methods start from it. Open shells are unrestricted, and so is a singlet where that was found to lower it. The main method is ωB97M-V, whose VV10 term is added after convergence, and B2GP-PLYP is a double hybrid. Each species has the spin that is lowest in ωB97M-V, unless all three other functionals put another lower. PBE0, and r²SCAN more so, tend to spread a hole or an extra electron too widely, which makes such ions too stable. An anion counts only if it holds its electron, in ωB97M-V and at its own structure, since the energy of one that doesn't depends on the basis.", "CCSD(T)": "On BHandHLYP's determinant of the same state, in x2c-QZVPPall with diffuse s to f functions (on H, x2c-TZVPPall with diffuse s and p). The empty orbitals are cut to the natural ones with fillings over about 10⁻⁴, and MP2 adds the rest. The valence is correlated, with the outer core of groups 1 to 12 and the filled d shell of groups 13 and 14. It isn't extrapolated to a complete basis.", "shared_terms": "Every method's value includes the same spin–orbit shift, from two-component X2C with Boettger's screening, in a split-valence basis, with 30% exact and 70% non-collinear Slater exchange, whose spin part is scaled where a transition metal's spin would otherwise change. In tests that scaling itself lowered a state by up to 0.14 eV (2% of an ionisation energy), and which states had it isn't recorded. The shift can also miss much of a degenerate level's lowering, which matters most in small radicals of heavy metals. Adiabatic values and thresholds are for 0 K, with the same unscaled zero-point energies. Vertical ones have none. An affinity is positive where the anion lies below the neutral.", "neutrals_whose_search_was_refined_in_PBE0-D3(BJ)_in_dft": ["CH3", "HfMe", "OCH3"]}, "checks_against_measurements": ["On 24 measured vertical ionisation energies of transition metals' compounds (d⁰ and d¹⁰ halides and oxides, metallocenes and two carbonyls), ωB97M-V is off by a mean of 0.22 eV (2.3%), which passes the limit of 5% that was set beforehand, as do its trends. It had no case like this one, so this counts as unchecked.", "On 23 measured adiabatic ionisation energies of transition metals' compounds (small oxides, carbonyls, Cp compounds and three monofluorides), ωB97M-V is off by a mean of 0.22 eV (2.9%), which passes the limit of 5% that was set beforehand, as do its trends. It had no case like this one, so this counts as unchecked.", "On 36 measured adiabatic electron affinities of transition metals' compounds (mostly oxides and carbonyls, with only two halides), ωB97M-V is off by a mean of 0.20 eV (9.8%), which passes the limit of 12% that was set beforehand, as do its trends. It had no case like this one, so this counts as unchecked.", "On 14 measured vertical detachment energies (two thirds of them of metal halides' closed-shell anions), ωB97M-V is off by a mean of 0.13 eV (2.7%), but that is too few to judge. It gave no value for 1 more. Its mean signed error is -2.0%, and its largest is 0.22 eV. Its differences between related molecules are 17% off, and 5 of the 5 that are clearly not zero have the right sign. The other methods' mean errors are PBE0-D3(BJ) 11.1% on 14, r²SCAN-D4 15.0% on 14, B2GP-PLYP-D3(BJ) 5.4% on 14, CCSD(T) 1.2% on 14.", "On 16 measured thresholds of dissociative ionisation (of halomethanes, three hydrides and three carbonyls), ωB97M-V is off by a mean of 0.25 eV (2.1%), which passes the limit of 3% that was set beforehand, as do its trends. It had no case like this one, so this counts as unchecked.", "Vertical affinities and the other thresholds have no check of their own."], "check_of_the_search": "120 of these molecules, of up to 25 atoms, were drawn at random and calculated again from other starts, with twice the search. Of 63 main-group ones, 59 kept their ionisation energies and adiabatic affinity within 0.05 eV (about 0.5% of an ionisation energy), and in 1 a value changed by over 0.2 eV or only one search found the ion. Of 57 with a transition metal, 54 kept their ionisation energies and adiabatic affinity within 0.05 eV (about 0.5% of an ionisation energy), and in none a value changed by over 0.2 eV or only one search found the ion.", "check_in_a_second_code": "Psi4 1.11 repeated ωB97M-V's single points for 56 small molecules drawn at random, from its own first guess and with no search for the electronic state. Of 99 adiabatic ionisation energies and affinities, 88 agree within 0.02 eV (about 0.2% of an ionisation energy, or 1% of an affinity), and 9 differ by over 0.1 eV. In 8 of those Psi4's total energies are the higher, as they would be if it stopped in a higher state. The median difference is 0.3 meV. ", "doubts": ["Some of these results are doubtful; see the notes after them."], "ionisation": {"vertical_ionisation_energy": {"eV": {"ωB97M-V": 6.61, "PBE0-D3(BJ)": 6.37, "r²SCAN-D4": 6.19, "B2GP-PLYP-D3(BJ)": 6.48, "CCSD(T)": 6.69}, "agreement": "They agree on its sign, and span 0.50 eV (8% of ωB97M-V's).", "of_which_eV": {"spin–orbit": 0.0}}, "adiabatic_ionisation_energy": {"eV": {"ωB97M-V": 6.27, "PBE0-D3(BJ)": 5.99, "r²SCAN-D4": 5.76, "B2GP-PLYP-D3(BJ)": 6.13, "CCSD(T)": 6.37}, "agreement": "They agree on its sign, and span 0.61 eV (10% of ωB97M-V's).", "of_which_eV": {"zero-point": 0.04, "spin–orbit": -0.02}}, "the_ion's_relaxation_from_the_neutral's_structure_in_ωB97M-V_eV": -0.36, "the_orbital_that_is_emptied_in_ωB97M-V": {"percent_on": {"Hf 6s": 58, "Hf 5d": 31, "beyond the free atoms' filled and partly filled shells": 5}, "rms_radius_Å": 1.9, "without_that_electron_it_is_a": "doublet"}}, "attachment": {"vertical_electron_affinity": {"eV": {"ωB97M-V": 0.11, "PBE0-D3(BJ)": 0.33, "r²SCAN-D4": 0.53, "B2GP-PLYP-D3(BJ)": 0.15, "CCSD(T)": 0.16}, "agreement": "They agree on its sign, and span 0.42 eV (382% of ωB97M-V's).", "of_which_eV": {"spin–orbit": 0.09}}, "adiabatic_electron_affinity": {"eV": {"ωB97M-V": 0.23, "PBE0-D3(BJ)": 0.39, "r²SCAN-D4": 0.58, "B2GP-PLYP-D3(BJ)": 0.26, "CCSD(T)": 0.27}, "agreement": "They agree on its sign, and span 0.35 eV (152% of ωB97M-V's).", "of_which_eV": {"zero-point": 0.05, "spin–orbit": 0.07}}, "anion's_vertical_detachment_energy": {"eV": {"ωB97M-V": 0.3, "PBE0-D3(BJ)": 0.5, "r²SCAN-D4": 0.46, "B2GP-PLYP-D3(BJ)": 0.33, "CCSD(T)": 0.33}, "agreement": "They agree on its sign, and span 0.20 eV (67% of ωB97M-V's).", "of_which_eV": {"spin–orbit": 0.04}}, "the_ion's_relaxation_from_the_neutral's_structure_in_ωB97M-V_eV": -0.09, "the_extra_electron's_orbital_in_the_relaxed_anion_in_ωB97M-V": {"percent_on": {"Hf 5d": 92, "beyond the free atoms' filled and partly filled shells": 7}, "rms_radius_Å": 1.7, "without_that_electron_it_is_a": "singlet"}}, "breaking": {"a_threshold_is": "The least energy that an electron has to bring, for two parts at rest in their lowest forms. An ion can appear later than that, since no barrier or rate of breaking is calculated, and attachment happens only at the molecule's resonances, which aren't calculated either. A negative threshold means that the step gives out energy. To break a bond into neutrals or an ion pair, an electron usually has to excite the molecule first, which can take several eV more than the energy given. Only the breaks that are listed were calculated, and another, such as one within a ligand or the loss of H2 or HX, may need less.", "breaks": [{"parts": [{"species": "Hf(OMe)", "name": "methoxohafnium", "spins": {"Hf(OMe)": "doublet", "Hf(OMe)⁺": "singlet"}, "in_ωB97M-V_eV": {"adiabatic ionisation energy": 6.11}, "notes": ["The lowest form found of Hf(OMe)⁻ doesn't hold its electron in ωB97M-V."]}, {"species": "CH3", "name": "methyl radical", "spins": {"CH3": "doublet", "CH3⁺": "singlet", "CH3⁻": "singlet"}, "in_ωB97M-V_eV": {"adiabatic ionisation energy": 9.74, "adiabatic electron affinity": 0.05}}], "thresholds": [{"bond dissociation energy at 0 K": "HfMe(OMe) → Hf(OMe) + CH3", "eV": {"ωB97M-V": 2.93, "PBE0-D3(BJ)": 2.86, "r²SCAN-D4": 2.64, "B2GP-PLYP-D3(BJ)": 2.92, "CCSD(T)": 2.93}, "agreement": "They agree on its sign, and span 0.29 eV (10% of ωB97M-V's).", "of_which_eV": {"zero-point": -0.09, "spin–orbit": -0.13}}, {"dissociative ionisation": "e⁻ + HfMe(OMe) → Hf(OMe)⁺ + CH3 + 2 e⁻", "eV": {"ωB97M-V": 9.04, "PBE0-D3(BJ)": 8.99, "r²SCAN-D4": 8.74, "B2GP-PLYP-D3(BJ)": 8.95, "CCSD(T)": 9.07}, "agreement": "They agree on its sign, and span 0.33 eV (4% of ωB97M-V's).", "of_which_eV": {"zero-point": -0.07, "spin–orbit": -0.04}, "dissociation_energy_of_HfMe(OMe)⁺_into_these_in_ωB97M-V_eV": 2.77}, {"dissociative ionisation": "e⁻ + HfMe(OMe) → Hf(OMe) + CH3⁺ + 2 e⁻", "eV": {"ωB97M-V": 12.67, "PBE0-D3(BJ)": 12.85, "r²SCAN-D4": 12.79, "B2GP-PLYP-D3(BJ)": 12.69, "CCSD(T)": 12.73}, "agreement": "They agree on its sign, and span 0.18 eV (1% of ωB97M-V's).", "of_which_eV": {"zero-point": -0.05, "spin–orbit": -0.13}, "dissociation_energy_of_HfMe(OMe)⁺_into_these_in_ωB97M-V_eV": 6.4}, {"dissociative attachment": "e⁻ + HfMe(OMe) → Hf(OMe) + CH3⁻", "eV": {"ωB97M-V": 2.88, "PBE0-D3(BJ)": 2.93, "r²SCAN-D4": 2.77, "B2GP-PLYP-D3(BJ)": 2.97, "CCSD(T)": 2.87}, "agreement": "They agree on its sign, and span 0.20 eV (7% of ωB97M-V's).", "of_which_eV": {"zero-point": -0.12, "spin–orbit": -0.13}, "dissociation_energy_of_HfMe(OMe)⁻_into_these_in_ωB97M-V_eV": 3.11}, {"ion pair": "e⁻ + HfMe(OMe) → Hf(OMe)⁺ + CH3⁻ + e⁻", "eV": {"ωB97M-V": 8.99, "PBE0-D3(BJ)": 9.07, "r²SCAN-D4": 8.87, "B2GP-PLYP-D3(BJ)": 9.0, "CCSD(T)": 9.02}, "agreement": "They agree on its sign, and span 0.20 eV (2% of ωB97M-V's).", "of_which_eV": {"zero-point": -0.1, "spin–orbit": -0.04}}]}, {"parts": [{"species": "HfMe", "name": "methylhafnium", "spins": {"HfMe": "doublet", "HfMe⁺": "singlet", "HfMe⁻": "triplet"}, "in_ωB97M-V_eV": {"adiabatic ionisation energy": 6.37, "adiabatic electron affinity": -0.02}}, {"species": "OCH3", "name": "methoxy radical", "spins": {"OCH3": "doublet", "OCH3⁺": "singlet", "OCH3⁻": "singlet"}, "in_ωB97M-V_eV": {"adiabatic ionisation energy, to OCH3⁺ (rearranged)": 7.17, "adiabatic electron affinity": 1.46}, "notes": ["OCH3⁺ has 1 stretched or broken C–H bond (1.89 Å) and 1 new O–H contact at a bonding distance (0.98 Å).", "In the search's def2-SVP, the lowest form with the neutral's bonds is a triplet 3.5 eV higher, which may not be a minimum."]}], "thresholds": [{"bond dissociation energy at 0 K": "HfMe(OMe) → HfMe + OCH3", "eV": {"ωB97M-V": 5.11, "PBE0-D3(BJ)": 4.98, "r²SCAN-D4": 4.86, "B2GP-PLYP-D3(BJ)": 5.29, "CCSD(T)": 5.29}, "agreement": "They agree on its sign, and span 0.43 eV (8% of ωB97M-V's).", "of_which_eV": {"zero-point": -0.15, "spin–orbit": -0.16}}, {"dissociative ionisation": "e⁻ + HfMe(OMe) → HfMe⁺ + OCH3 + 2 e⁻", "eV": {"ωB97M-V": 11.48, "PBE0-D3(BJ)": 11.32, "r²SCAN-D4": 11.16, "B2GP-PLYP-D3(BJ)": 11.66, "CCSD(T)": 11.76}, "agreement": "They agree on its sign, and span 0.60 eV (5% of ωB97M-V's).", "of_which_eV": {"zero-point": -0.13, "spin–orbit": -0.06}, "dissociation_energy_of_HfMe(OMe)⁺_into_these_in_ωB97M-V_eV": 5.21}, {"dissociative ionisation": "e⁻ + HfMe(OMe) → HfMe + OCH3⁺ (rearranged) + 2 e⁻", "eV": {"ωB97M-V": 12.28, "PBE0-D3(BJ)": 12.34, "r²SCAN-D4": 12.3, "B2GP-PLYP-D3(BJ)": 12.46, "CCSD(T)": 12.43}, "agreement": "They agree on its sign, and span 0.18 eV (1% of ωB97M-V's).", "of_which_eV": {"zero-point": -0.04, "spin–orbit": -0.16}, "dissociation_energy_of_HfMe(OMe)⁺_into_these_in_ωB97M-V_eV": 6.01}, {"dissociative attachment": "e⁻ + HfMe(OMe) → HfMe⁻ + OCH3", "eV": {"ωB97M-V": 5.13, "PBE0-D3(BJ)": 4.77, "r²SCAN-D4": 4.57, "B2GP-PLYP-D3(BJ)": 5.26, "CCSD(T)": 5.17}, "agreement": "They agree on its sign, and span 0.69 eV (13% of ωB97M-V's).", "of_which_eV": {"zero-point": -0.17, "spin–orbit": -0.1}, "dissociation_energy_of_HfMe(OMe)⁻_into_these_in_ωB97M-V_eV": 5.36}, {"dissociative attachment": "e⁻ + HfMe(OMe) → HfMe + OCH3⁻", "eV": {"ωB97M-V": 3.65, "PBE0-D3(BJ)": 3.6, "r²SCAN-D4": 3.47, "B2GP-PLYP-D3(BJ)": 3.79, "CCSD(T)": 3.75}, "agreement": "They agree on its sign, and span 0.32 eV (9% of ωB97M-V's).", "of_which_eV": {"zero-point": -0.18, "spin–orbit": -0.16}, "dissociation_energy_of_HfMe(OMe)⁻_into_these_in_ωB97M-V_eV": 3.88}, {"ion pair": "e⁻ + HfMe(OMe) → HfMe⁺ + OCH3⁻ + e⁻", "eV": {"ωB97M-V": 10.02, "PBE0-D3(BJ)": 9.95, "r²SCAN-D4": 9.78, "B2GP-PLYP-D3(BJ)": 10.16, "CCSD(T)": 10.22}, "agreement": "They agree on its sign, and span 0.44 eV (4% of ωB97M-V's).", "of_which_eV": {"zero-point": -0.16, "spin–orbit": -0.06}}]}], "notes": ["In ωB97M-V the lowest dissociative ionisation here is e⁻ + HfMe(OMe) → Hf(OMe)⁺ + CH3 + 2 e⁻, at 9.04 eV. It's the lowest in the other methods too.", "In ωB97M-V the lowest dissociative attachment here is e⁻ + HfMe(OMe) → Hf(OMe) + CH3⁻, at 2.88 eV. It's the lowest in the other methods too."]}, "structures": [{"species": "HfMe(OMe)", "spin": "singlet", "spins_relaxed": ["singlet", "triplet"], "starts_relaxed": {"by the learned potential": 50, "by DFT": 2}, "in_ωB97X-D3(BJ)": {"parts": [{"part": "Hf", "count": 1, "Hirshfeld_charge_e": 0.43}, {"part": "Me", "count": 1, "distances_Å": {"Hf–C": 2.181}, "Hirshfeld_charge_e": -0.24}, {"part": "OMe", "count": 1, "distances_Å": {"Hf–O": 1.892}, "Hirshfeld_charge_e": -0.19}], "angles_degrees": {"C–Hf–O": [132]}, "zero_point_energy_eV": 2.028, "atoms_Å": "Hf 0.000 0.000 0.000; C 2.123 -0.033 -0.495; H 2.861 0.693 -0.149; H 2.457 -1.038 -0.178; H 2.130 -0.026 -1.601; C -1.308 2.318 1.842; O -1.027 1.199 1.042; H -0.593 3.123 1.646; H -2.316 2.681 1.623; H -1.253 2.043 2.899"}}, {"species": "HfMe(OMe)⁺", "spin": "doublet", "⟨S²⟩_in_ωB97M-V": 0.75, "starts_relaxed": {"by the learned potential": 20, "by DFT": 2}, "in_ωB97X-D3(BJ)": {"parts": [{"part": "Hf", "count": 1, "Hirshfeld_charge_e": 1.07, "Hirshfeld_spin": 0.96}, {"part": "Me", "count": 1, "distances_Å": {"Hf–C": 2.141}, "Hirshfeld_charge_e": -0.06, "Hirshfeld_spin": 0.03}, {"part": "OMe", "count": 1, "distances_Å": {"Hf–O": 1.825}, "Hirshfeld_charge_e": -0.01, "Hirshfeld_spin": 0.01}], "angles_degrees": {"C–Hf–O": [104]}, "zero_point_energy_eV": 2.069, "atoms_Å": "Hf 0.000 0.000 0.000; C 2.009 0.599 -0.435; H 2.550 0.870 0.478; H 2.547 -0.226 -0.922; H 2.025 1.464 -1.108; C -1.088 2.713 1.408; O -0.730 1.467 0.805; H -0.351 3.464 1.123; H -2.077 2.997 1.051; H -1.099 2.582 2.489"}}, {"species": "HfMe(OMe)⁻", "spin": "doublet", "⟨S²⟩_in_ωB97M-V": 0.76, "spins_relaxed": ["doublet", "quartet"], "starts_relaxed": {"by the learned potential": 40, "by DFT": 4}, "in_ωB97X-D3(BJ)": {"parts": [{"part": "Hf", "count": 1, "Hirshfeld_charge_e": -0.19, "Hirshfeld_spin": 0.98}, {"part": "Me", "count": 1, "distances_Å": {"Hf–C": 2.264}, "Hirshfeld_charge_e": -0.44, "Hirshfeld_spin": 0.02}, {"part": "OMe", "count": 1, "distances_Å": {"Hf–O": 1.964}, "Hirshfeld_charge_e": -0.38, "Hirshfeld_spin": 0.0}], "angles_degrees": {"C–Hf–O": [142]}, "zero_point_energy_eV": 1.982, "atoms_Å": "Hf 0.000 0.000 0.000; C 1.493 -0.154 -1.695; H 2.462 -0.383 -1.211; H 1.201 -1.055 -2.266; H 1.652 0.664 -2.407; C -2.131 2.330 0.912; O -1.343 1.204 0.777; H -1.540 3.199 1.240; H -2.621 2.599 -0.036; H -2.923 2.167 1.659"}}], "notes_on_the_results": {"doubts": ["In the reference determinant of CCSD(T), Hf(OMe)⁺ is a mixture of spins (⟨S²⟩ is 0.44, against 0.00 for a pure singlet), which makes CCSD(T) less sure.", "In ωB97M-V, HfMe⁺ is a mixture of spins (⟨S²⟩ is 0.33, against 0.00 for a pure singlet), and no energy is corrected for that."]}, "run_times": ["search over shapes, conformers and spins, with the learned potential OrbMol-v2, 2 runs (6 to 10 atoms): 17 to 34 s each on 4 vCPUs (AMD EPYC).", "ωB97X-D3(BJ) relaxations of a neutral species, with its vibrations, and its single points in four functionals and with spin–orbit coupling, and its ions at that structure, its Hartree–Fock orbitals and its dipole in small fields, in PySCF, 5 runs (4 to 10 atoms): 35 to 1,057 s each on 4 vCPUs (AMD EPYC).", "CCSD(T) in a quadruple-zeta basis, in PySCF, 8 runs (6 to 10 atoms): 194 to 1,534 s each on 8 vCPUs (AMD EPYC, Intel Xeon).", "search over the ions' shapes, conformers and spins, with the learned potential OrbMol-v2, 5 runs (4 to 10 atoms): 20 to 43 s each on 4 vCPUs (AMD EPYC).", "ωB97X-D3(BJ) relaxations of a cation, with its vibrations, and its single points in four functionals and with spin–orbit coupling, in PySCF, 5 runs (4 to 10 atoms): 17 to 851 s each on 4 vCPUs (AMD EPYC).", "ωB97X-D3(BJ) relaxations of an anion, with its vibrations, and its single points in four functionals and with spin–orbit coupling, in PySCF, 4 runs (4 to 10 atoms): 29 to 1,652 s each on 4 vCPUs (AMD EPYC).", "ωB97X-D3(BJ) relaxations of an anion, in PySCF (6 atoms): 1,267 s on 4 vCPUs (AMD EPYC).", "CCSD(T) in a quadruple-zeta basis, in PySCF, 9 runs (4 to 5 atoms): 9 to 417 s each on 4 vCPUs (AMD EPYC)."]}